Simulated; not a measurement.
{"material": "amorphous SiO₂/largely crystalline HfO₂ with an oxide layer of 75% Sc and 25% Nb", "family": "dipole layers between amorphous silica and largely crystalline hafnia", "design": {"dopant": "Sc", "codopant": "Nb", "share": 25}, "added_cations_1e14_per_cm2": {"Nb": 1.81, "Sc": 5.44}, "method": "Learned potentials made this structure. NEP89 quenched the two films, and PET-MAD relaxed them, and then, with every mass set to 25 u, melted the middle of the stack at 5000 K, held it at 3200 K for 4.5 ps, cooled it to 1400 K in 9 ps and then to 100 K, and relaxed it. r²SCAN at 500 eV (PAW, Γ point, dipole correction) then relaxed it for up to 12 steps, towards 0.12 eV/Å. Atoms tagged 0 stayed where the potentials put them, and those tagged 2 moved as one body. The undoped stacks' and crystalline oxides' values were calculated beforehand in the DFT code, with the same PAW files. A threshold shift is the vacuum step of a blank, which is the same stack with a layer of HfO₂, less this stack's.", "check_against_measurements": "This method missed its check: for six elements, differences between mean shifts were 0.32 V off, where 0.25 was allowed and predicting no change gives 0.44. That supports a large change's direction, and not its size. The other quantities are unchecked. No measured shift was compared for Nb. Measured with Sc alone, in other stacks: −0.05 V for a whole film of its oxide, with fixed charge taken out (Adachi et al., ECS Transactions 11(4), 157, 2007).", "limits": "There is no silicon channel, gate metal or fixed charge, and the layer was put at the interface by hand. The potentials have no explicit long-range electrostatics. PET-MAD's energies favour large dipoles more than r²SCAN's do, so it probably exaggerates differences between layers. The slab's free faces can set its gap. The melt's height is fixed by an assumed volume for each oxide, which the added thickness mostly repeats.", "note": "This is one small glass. Its step scatters from glass to glass by 0.6 to 1.2 V, depending on the layer, so only the mean of many is a prediction. A state's shares are as the DFT code divides it among the atoms, and another division would give other shares.", "zero_of_the_shifts": "The blank only adds HfO₂ to HfO₂, which should shift nothing, yet its vacuum step lies 0.26 ± 0.05 V from that of the stack with no layer, for an unknown cause. So the zero of these shifts is unsure by about that much, and those from the blank were mostly more negative than the measured ones. This layer's mean shift is negative from the blank and positive from the stack with no layer, so the calculation doesn't show which way it moves a threshold.", "threshold_shift_of_all_cells_V": {"mean": -0.209, "standard_error": 0.058, "cells": 128, "mean_from_the_stack_with_no_layer": 0.055}, "r2SCAN": {"vacuum_step_hafnia_less_silica_eV": -1.097, "slab_gap_eV": 3.339, "highest_filled_state_shares": {"O": 0.96, "Si": 0.0, "Hf": 0.04, "Nb": 0.0, "Sc": 0.0}, "lowest_empty_state_shares": {"O": 0.33, "Si": 0.01, "Hf": 0.05, "Nb": 0.59, "Sc": 0.02}, "threshold_shift_V": -0.495, "largest_force_left_eV_per_angstrom": 0.088, "dopants": {"Nb": {"effective_coordination_number": 4.39, "oxygen_bond_angstrom": 1.9, "share_of_its_oxygens_on_Si": 0.3, "share_of_its_oxygens_on_Hf": 0.6}, "Sc": {"effective_coordination_number": 4.94, "oxygen_bond_angstrom": 2.075, "share_of_its_oxygens_on_Si": 0.23, "share_of_its_oxygens_on_Hf": 0.81}}, "Si_O_Si_bridges": 42, "oxygens_on_one_Si": 12, "O_O_bonds": 0}, "structure_from_the_learned_potentials": {"cell_angstrom": [10.5, 10.5, 29.0], "elements": "O O O Si O Si O Si O O O Si Si O Si O Si O O Si O O O Si Si O O O Si Si O Si O Si O Si O Si O Si O O Si O Si O O O O Si O O O O O O O O O O Si O Si O Si O O O O O Si O O O O O Hf O Hf Hf Hf Hf O O O O Hf O O Hf O O Hf O O Hf O O Hf O O O Hf O O O O Hf O Hf Hf O O O Hf O Hf O Hf O Hf O O Hf O O O O O O O O O O Hf Hf O Hf O Hf O O Hf O O Nb Sc O O Sc Nb O O O O O O Sc O O Sc O Sc O O Sc", "tags": "0001011001011100000101101101110001101010100110110100101011000011010100011111211122112121222222122211211121212212221112121112222121121121221221121111111111111111111111", "positions_angstrom": [[5.747, 2.725, 7.822], [1.735, 3.892, 5.853], [0.318, 4.396, 8.0], [6.378, 2.923, 9.314], [6.294, 5.914, 7.682], [3.814, 4.028, 10.94], [2.644, 4.346, 9.825], [0.259, 4.372, 6.372], [9.318, 0.576, 5.592], [1.204, 4.602, 13.048], [5.131, 6.697, 5.586], [0.41, 8.404, 12.352], [1.121, 4.826, 9.379], [4.554, 0.779, 15.997], [8.843, 1.992, 6.252], [10.344, 5.91, 5.969], [7.461, 5.685, 8.784], [9.013, 8.357, 6.232], [1.593, 8.544, 7.956], [8.135, 0.632, 10.784], [6.5, 4.325, 5.631], [7.839, 9.504, 10.716], [1.979, 8.074, 12.835], [5.953, 2.95, 6.233], [1.494, 8.005, 9.522], [5.51, 8.816, 10.055], [3.918, 0.04, 8.818], [2.433, 2.094, 14.163], [0.27, 3.66, 12.037], [4.186, 8.935, 9.17], [9.634, 3.344, 5.762], [9.035, 6.769, 6.434], [1.346, 0.962, 8.624], [2.311, 1.667, 12.628], [1.406, 0.01, 19.467], [6.416, 5.857, 6.053], [0.483, 8.554, 10.696], [2.049, 9.017, 6.473], [7.036, 1.87, 14.56], [10.226, 0.905, 8.655], [7.248, 6.769, 9.985], [4.352, 7.884, 7.925], [3.193, 3.701, 6.581], [1.19, 6.432, 9.392], [6.843, 8.185, 10.706], [0.735, 9.336, 5.616], [2.975, 8.366, 10.086], [3.312, 2.751, 11.878], [9.304, 1.963, 7.821], [7.996, 0.783, 13.89], [8.743, 6.346, 8.006], [9.842, 10.011, 7.928], [0.169, 4.204, 10.529], [4.4, 3.028, 5.668], [0.126, 9.727, 13.256], [3.531, 5.275, 7.062], [5.18, 3.542, 10.216], [7.034, 1.581, 9.982], [7.236, 1.981, 5.917], [2.794, 10.474, 6.581], [9.833, 9.723, 6.328], [7.792, 6.409, 5.478], [2.793, 9.326, 13.528], [2.282, 9.706, 15.046], [3.943, 6.858, 6.689], [9.605, 0.894, 10.139], [7.516, 4.09, 9.101], [0.832, 2.129, 12.077], [2.828, 7.73, 5.875], [3.059, 2.506, 7.704], [2.815, 0.906, 7.933], [8.242, 1.134, 12.319], [2.454, 3.938, 15.894], [6.896, 0.056, 18.977], [9.762, 7.298, 12.801], [0.381, 8.952, 17.148], [0.41, 5.579, 23.092], [2.028, 3.284, 19.949], [9.596, 2.256, 16.656], [0.456, 1.818, 19.364], [2.161, 8.243, 21.987], [7.409, 5.58, 23.092], [9.188, 2.828, 19.975], [0.746, 6.272, 15.394], [7.411, 6.832, 21.508], [5.633, 8.106, 19.857], [9.159, 8.243, 21.99], [9.874, 3.852, 15.436], [7.408, 4.108, 21.704], [5.657, 2.992, 21.994], [0.409, 9.358, 21.704], [9.158, 4.432, 23.519], [7.411, 0.327, 23.098], [7.407, 1.581, 21.516], [9.234, 8.651, 15.336], [0.41, 0.326, 23.098], [5.664, 9.68, 23.519], [2.16, 4.429, 23.521], [3.968, 3.553, 18.919], [3.137, 1.76, 18.408], [7.412, 9.36, 21.7], [5.698, 2.891, 19.774], [7.246, 8.654, 18.867], [6.093, 8.521, 17.036], [5.654, 1.624, 23.47], [8.072, 7.041, 17.68], [2.158, 6.872, 23.459], [0.522, 8.646, 19.082], [5.659, 6.874, 23.461], [3.908, 5.579, 23.09], [6.514, 6.387, 16.63], [3.906, 4.106, 21.701], [9.157, 9.678, 23.522], [9.161, 1.622, 23.47], [0.249, 10.019, 15.332], [9.135, 8.57, 19.764], [2.466, 5.843, 16.321], [2.157, 1.619, 23.472], [7.977, 7.932, 13.857], [5.657, 4.434, 23.516], [4.416, 9.351, 16.242], [4.644, 3.249, 17.123], [2.793, 5.354, 18.503], [2.157, 2.989, 21.996], [0.409, 6.831, 21.506], [3.91, 6.832, 21.506], [2.162, 9.677, 23.517], [4.878, 3.356, 14.398], [9.162, 6.872, 23.464], [8.64, 6.218, 14.987], [4.264, 8.76, 13.95], [0.409, 1.579, 21.514], [0.394, 6.627, 18.31], [6.594, 7.677, 12.235], [9.157, 2.991, 21.995], [3.99, 7.355, 18.865], [3.906, 1.58, 21.514], [5.662, 8.243, 21.987], [0.253, 3.432, 18.024], [3.912, 0.326, 23.097], [3.914, 9.359, 21.703], [9.458, 0.999, 18.319], [7.514, 1.875, 19.216], [0.409, 4.106, 21.704], [9.293, 0.967, 14.937], [5.979, 2.904, 15.753], [9.804, 7.201, 16.609], [6.264, 7.088, 14.703], [2.289, 8.028, 19.862], [3.399, 0.224, 19.608], [10.002, 5.16, 14.224], [6.792, 4.544, 15.942], [3.62, 5.958, 14.678], [4.076, 5.186, 12.064], [3.407, 7.544, 16.898], [7.596, 2.436, 17.278], [9.355, 4.046, 12.765], [0.872, 4.949, 19.259], [5.281, 5.93, 18.119], [3.945, 9.48, 18.249], [2.844, 1.95, 16.202], [0.876, 1.207, 16.426], [4.821, 6.878, 13.315], [7.382, 9.807, 13.92], [2.756, 0.111, 12.49], [3.148, 4.128, 13.846]]}, "structure_after_r2SCAN": {"cell_angstrom": [10.5, 10.5, 29.0], "elements": "O O O Si O Si O Si O O O Si Si O Si O Si O O Si O O O Si Si O O O Si Si O Si O Si O Si O Si O Si O O Si O Si O O O O Si O O O O O O O O O O Si O Si O Si O O O O O Si O O O O O Hf O Hf Hf Hf Hf O O O O Hf O O Hf O O Hf O O Hf O O Hf O O O Hf O O O O Hf O Hf Hf O O O Hf O Hf O Hf O Hf O O Hf O O O O O O O O O O Hf Hf O Hf O Hf O O Hf O O Nb Sc O O Sc Nb O O O O O O Sc O O Sc O Sc O O Sc", "tags": "0001011001011100000101101101110001101010100110110100101011000011010100011111211122112121222222122211211121212212221112121112222121121121221221121111111111111111111111", "positions_angstrom": [[5.747, 2.725, 7.822], [1.735, 3.892, 5.853], [0.318, 4.396, 8.0], [6.369, 2.929, 9.306], [6.294, 5.914, 7.682], [3.757, 4.035, 10.841], [2.632, 4.366, 9.698], [0.259, 4.372, 6.372], [9.318, 0.576, 5.592], [1.005, 4.676, 12.95], [5.131, 6.697, 5.586], [0.23, 8.447, 12.254], [1.108, 4.856, 9.346], [4.418, 0.899, 15.804], [8.843, 1.992, 6.252], [10.344, 5.91, 5.969], [7.461, 5.685, 8.784], [9.013, 8.357, 6.232], [1.593, 8.544, 7.956], [8.102, 0.626, 10.719], [6.5, 4.325, 5.631], [7.829, 9.494, 10.671], [1.783, 8.116, 12.759], [5.953, 2.95, 6.233], [1.463, 8.023, 9.514], [5.502, 8.85, 9.991], [3.918, 0.04, 8.818], [2.286, 2.148, 14.017], [0.1, 3.713, 11.953], [4.157, 8.94, 9.155], [9.634, 3.344, 5.762], [9.035, 6.769, 6.434], [1.346, 0.962, 8.624], [2.138, 1.718, 12.493], [1.232, 0.126, 19.222], [6.416, 5.857, 6.053], [0.384, 8.59, 10.607], [2.049, 9.017, 6.473], [6.853, 1.983, 14.349], [10.226, 0.905, 8.655], [7.238, 6.778, 9.965], [4.352, 7.884, 7.925], [3.193, 3.701, 6.581], [1.172, 6.455, 9.389], [6.809, 8.199, 10.645], [0.735, 9.336, 5.616], [2.949, 8.378, 10.089], [3.142, 2.781, 11.727], [9.304, 1.963, 7.821], [7.803, 0.848, 13.773], [8.743, 6.346, 8.006], [9.842, 10.011, 7.928], [0.119, 4.236, 10.447], [4.4, 3.028, 5.668], [-0.079, 9.776, 13.126], [3.531, 5.275, 7.062], [5.156, 3.525, 10.203], [7.008, 1.556, 9.903], [7.236, 1.981, 5.917], [2.794, 10.474, 6.581], [9.833, 9.723, 6.328], [7.792, 6.409, 5.478], [2.609, 9.396, 13.378], [2.115, 9.814, 14.887], [3.943, 6.858, 6.689], [9.589, 0.882, 10.123], [7.516, 4.09, 9.101], [0.64, 2.179, 12.011], [2.828, 7.73, 5.875], [3.059, 2.506, 7.704], [2.815, 0.906, 7.933], [8.16, 1.165, 12.229], [2.254, 4.037, 15.708], [6.686, 0.182, 18.719], [9.581, 7.338, 12.697], [0.221, 9.047, 16.957], [0.211, 5.696, 22.811], [1.828, 3.437, 19.687], [9.382, 2.391, 16.437], [0.292, 1.929, 19.076], [1.962, 8.36, 21.707], [7.209, 5.696, 22.811], [9.007, 2.979, 19.7], [0.517, 6.362, 15.219], [7.211, 6.949, 21.228], [5.409, 8.25, 19.601], [8.96, 8.36, 21.71], [9.615, 3.97, 15.212], [7.208, 4.225, 21.424], [5.457, 3.109, 21.714], [0.209, 9.475, 21.424], [8.958, 4.548, 23.239], [7.211, 0.444, 22.817], [7.208, 1.698, 21.236], [9.032, 8.768, 15.209], [0.21, 0.443, 22.818], [5.464, 9.797, 23.239], [1.96, 4.546, 23.241], [3.776, 3.733, 18.684], [2.911, 1.9, 18.196], [7.212, 9.477, 21.42], [5.498, 3.014, 19.517], [7.05, 8.779, 18.657], [5.907, 8.607, 16.867], [5.455, 1.741, 23.19], [7.856, 7.107, 17.528], [1.958, 6.989, 23.179], [0.333, 8.772, 18.882], [5.46, 6.992, 23.181], [3.708, 5.696, 22.81], [6.296, 6.45, 16.497], [3.706, 4.223, 21.421], [8.958, 9.795, 23.242], [8.961, 1.739, 23.19], [0.077, 10.122, 15.201], [8.938, 8.706, 19.524], [2.25, 5.941, 16.125], [1.957, 1.736, 23.192], [7.768, 8.031, 13.778], [5.457, 4.551, 23.236], [4.273, 9.455, 16.012], [4.425, 3.35, 16.904], [2.553, 5.499, 18.272], [1.958, 3.106, 21.716], [0.209, 6.948, 21.226], [3.71, 6.949, 21.226], [1.962, 9.794, 23.237], [4.698, 3.446, 14.189], [8.962, 6.99, 23.183], [8.402, 6.316, 14.869], [4.091, 8.847, 13.754], [0.21, 1.696, 21.234], [0.182, 6.744, 18.117], [6.478, 7.705, 12.148], [8.958, 3.108, 21.715], [3.783, 7.466, 18.623], [3.707, 1.697, 21.234], [5.462, 8.36, 21.707], [0.046, 3.571, 17.766], [3.712, 0.444, 22.817], [3.714, 9.476, 21.423], [9.247, 1.11, 18.107], [7.324, 1.995, 18.979], [0.21, 4.223, 21.424], [9.095, 1.032, 14.805], [5.771, 2.973, 15.554], [9.59, 7.29, 16.46], [6.037, 7.197, 14.589], [2.102, 8.141, 19.603], [3.227, 0.346, 19.351], [9.766, 5.307, 14.026], [6.546, 4.64, 15.768], [3.4, 6.042, 14.477], [3.961, 5.225, 11.929], [3.294, 7.606, 16.633], [7.395, 2.553, 17.042], [9.16, 4.151, 12.578], [0.622, 5.056, 19.061], [5.056, 5.955, 17.979], [3.714, 9.592, 17.973], [2.662, 2.051, 16.046], [0.681, 1.324, 16.275], [4.639, 6.936, 13.178], [7.131, 9.899, 13.825], [2.552, 0.159, 12.32], [2.957, 4.202, 13.691]]}, "run_times": ["melt and quench of 2 cells with the learned potential PET-MAD, 64 runs (166 atoms): 2,977 to 4,756 s each on 4 vCPUs (AMD EPYC, Intel Xeon).", "r²SCAN relaxation, 128 runs (166 atoms): 106 to 1,069 s each on 16 vCPUs (AMD EPYC, Intel Xeon).", "HSE06 single point, 4 runs (166 atoms): 467 to 502 s each on 16 vCPUs (AMD EPYC)."]}